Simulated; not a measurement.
{"formula": "LuAg6O8Cl", "space_group": "Fm-3m", "property": "optical response and colour of a metal", "method": {"name": "r²SCAN", "program": "dft", "known_error": "In our tests on 21 metals, its reflectance near 633 nm missed the measured one by 4 percentage points in the median, but by 19 to 28 in copper, TiN and AuAl₂, and in an earlier test by 38 in VN."}, "notes": ["The spectrum is that of independent particles, without local fields or spin–orbit coupling. The free electrons' damping isn't calculated, but taken as 0.1 eV. The transitions between bands are smeared by 0.1 eV, and their lifetimes, which would smooth peaks and dips, are left out.", "A reflectance is a flat surface's at normal incidence, and the colour is that of its mirror reflection in daylight. They and ε are means over polarisations. The film is free-standing and has that mean ε, and the sunlight is AM1.5G. The sphere is far smaller than the wavelength, and a value for a range is a mean over photon energy. The dip is the lowest clear local minimum from 390 to 750 nm, and its place is only rough.", "r²SCAN puts the filled d bands of Ag too high, so any transitions from them begin too low, in a true metal by some tenths of an eV.", "The lowest plasmon is taken as the first energy at which ε₁ rises through zero with an ε₂ under 2, or under 5 if that zero is sharp."], "caution": "The crystal's structure or ground state is in some doubt; see the notes after the results.", "values": {"unscreened_plasma_energy_of_free_electrons_eV": 2.16, "lowest_plasmon_eV": null, "interband_onset_eV": null, "reflectance_percent": {"450 nm": 28, "550 nm": 30, "633 nm": 29, "650 nm": 29}, "permittivity_at_633_nm": {"ε1": 4.6, "ε2": 6.8}, "dip_in_reflectance": {"wavelength_nm": 580, "reflectance_percent": 20}, "interband_ε2": {"0.5 eV": 11, "0.75 eV": 6.6, "1 eV": 4.4, "1.25 eV": 2.6, "1.5 eV": 2.9, "2 eV": 6.1, "3 eV": 5.3, "5 eV": 1.5}, "colour_CIELAB": {"L*": 60, "a*": -8, "b*": 0, "C*": 8}, "sunlight_absorbed_by_an_opaque_piece_percent": 70, "daylight_through_a_10_nm_film_percent": 55, "absorption_of_a_small_sphere_in_water_um2_per_um3": {"400 to 700 nm": 18, "700 to 1350 nm": 12}, "mean_interband_ε2_from_800_to_2500_nm": 4.6}, "structure": {"cell": {"a": 9.86}, "sites": [["Ag", "24d", 0, 0.25, 0.25], ["Lu", "4a", 0, 0, 0], ["Cl", "4b", 0.5, 0.5, 0.5], ["O", "32f", 0.1373, 0.1373, 0.1373]], "relaxed_in": "r²SCAN", "starting_structure": "a guess, made by putting other elements into another crystal's structure, and relaxing or resizing it with learned potentials"}, "ground_state": {"method": "r²SCAN", "program": "dft", "energy_above_hull_meV_per_atom": 0, "magnetic_order": "none"}, "notes_on_the_results": {"notes": ["The mean ε₁ first rises through zero at 1.16 eV, but with an ε₂ of 3.3 that is too damped to count as a plasmon. With such a loss a zero counts only if its width is under a fifth of its energy, and this one's width is 0.42 eV. The mean ε has no plasmon up to 24 eV.", "Up to 8 eV, the mean ε₂ of the transitions between bands has local peaks of 8.4 at 2.4 eV, 7.4 at 3.4 eV and 3.5 at 6.8 eV. It is already over 1 at 0.3 eV, the lowest energy that is looked at, so no onset is given.", "Between 0.5 and 5 eV, a small sphere of it in water absorbs with its most prominent peak at 3.64 eV, where its cross-section for each volume is 61 μm² per μm³ and ε is −0.51 + 4.2i. The sphere's plasmon needs ε₁ near −3.5 and a small ε₂.", "The remaining notes are on the crystal's structure and ground state.", "By the formula's charges, there are holes on its Ag or its anions, which r²SCAN may spread too far. So the real crystal may have moments or a gap, as most other salts with such holes do in our calculations."]}, "run_times": {"this_property": ["r²SCAN single point with independent-particle optics (16 atoms, 7×7×7 k-mesh, 176 bands, k·p interpolation between the k-points): 1.7 min on 4 vCPUs (Intel Xeon)."]}}